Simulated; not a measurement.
{"formula": "PbSe", "space_group": "Fm-3m", "property": "effective masses", "method": {"name": "r²SCAN+rVV10 without spin–orbit coupling or phonons, as the bare bands' conductivity masses, averaged over each edge's carriers at 300 K", "program": "The DFT code and BoltzTraP2 26.3.1", "known_error": "In our tests on two lead chalcogenides, of whose gaps spin–orbit coupling takes much, masses without it were about four times the measured ones or more."}, "notes": ["The distance to the next band is the least at one k-point, among the states within 0.1 eV of the edge.", "The remaining notes are on the crystal's structure and ground state.", "Without spin–orbit coupling, the gap in r²SCAN+rVV10 of a compound of Pb, Bi or Po can be far wider than the real one, as it is in PbTe and Bi₂Te₃.", "With spin–orbit coupling a gap in r²SCAN+rVV10 is usually too narrow, so it needn't be nearer the real one than the gap without."], "caution": "Some of these results are doubtful; see the notes after them.", "values": {"electron_mass_mₑ": 0.17, "electron_density_of_states_mass_mₑ": 0.39, "effective_density_of_conduction_states_at_300_K_per_cm3": 6.2e+18, "conduction_bottom_at": "L", "distance_to_the_next_conduction_band_eV": 1.28, "hole_mass_mₑ": 0.15, "hole_density_of_states_mass_mₑ": 0.36, "effective_density_of_valence_states_at_300_K_per_cm3": 5.5e+18, "valence_top_at": "L", "distance_to_the_next_valence_band_eV": 1.49}, "measured": ["The measured electron mass is 0.04 ± 0.008 mₑ, the transverse mass, at 4 K (quoted by Egerton, thesis, 1968).", "The measured hole mass is 0.034 ± 0.007 mₑ, the transverse mass, at 4 K (quoted by Egerton, thesis, 1968).", "Measured: electron mass 0.07 m_e (300 K).", "Measured: electron mass 0.048 m_e (NaCl type, density-of-states, single valley).", "Measured: electron mass 0.3 m_e (average weighted mass).", "Measured: hole mass 0.34 m_e (weighted average).", "Measured: hole mass 0.34 m_e (300 K).", "Measured: hole mass 0.34 m_e (halite)."], "structure": {"cell": {"a": 6.139}, "sites": [["Pb", "4a", 0, 0, 0], ["Se", "4b", 0.5, 0.5, 0.5]], "relaxed_in": "r²SCAN+rVV10", "starting_structure": "a calculated one from the Materials Project"}, "ground_state": {"method": "r²SCAN+rVV10", "program": "dft", "energy_above_hull_meV_per_atom": 0, "magnetic_order": "none"}, "notes_on_the_results": {"notes": ["Spin–orbit coupling, which is left out, takes much of HSE06's gap, so the real masses may be far from these, and even several times lighter.", "Spin–orbit coupling may invert these bands, which would make these masses false.", "The remaining notes are on the crystal's structure and ground state.", "The crystal's relaxation began in space group Pnma with 8 atoms in the primitive cell, and ended within 0.03 Å of the higher symmetry of space group Fm-3m.", "An estimate puts this formula's other structure higher. It rests on a stored DFT result in the DFT code's r²SCAN+rVV10."]}, "run_times": {"this_property": ["r²SCAN+rVV10 single point with band energies, 6 runs (2 atoms, 7×7×7 k-mesh): from 2 s (bands at 45 k-points) to 5 s (bands at 144 k-points) on 4 vCPUs (AMD EPYC), summing to 18 s.", "BoltzTraP2, band interpolation and Boltzmann transport (2 atoms, 2 bands, 401 irreducible k-points): 28 s on 4 vCPUs (AMD EPYC).", "Together these used 3.1 vCPU-minutes."]}}